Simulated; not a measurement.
{"what": "The passage of one Co atom through graphene with a six-atom hole (one ring).", "series": ["Metals through graphene with a six-atom hole (one ring) (the metal changes)", "Co through openings in graphene (the opening changes)", "Co through sheets with a six-atom hole (one ring) (the sheet changes)"], "method": "Plane-wave PAW DFT in our DFT code, with a smooth cutoff about 510 eV, Gaussian smearing of 0.05 eV, a dipole correction and a search for lower electronic states at each minimum and top. Structures, and every value that names no other method, are from r²SCAN+rVV10 on a shifted 2×2 k-mesh, at its own lattice constant. The values of HSE06+rVV10, rev-vdW-DF2, RPBE are single points at those structures, and not their own minima or saddles. HSE06's rVV10 has our DFT code's own fitted damping. RPBE has no dispersion. Each value under energies includes the change that r²SCAN+rVV10 gave on a shifted 4×4 k-mesh. The periodic cell is neutral, with one guest, and the sheet free-standing, with no substrate, metal film or field. Energies are static, with no zero-point or thermal terms, and with collinear spin and no spin–orbit coupling.", "search": "The learned potential PET-MAD-S 1.6 proposed the structures: it dropped the atom on up to ten spots of each face (or of one, where they're alike) and put it at 16 random places in the sheet, all within 3.4 Å of the defect's middle. The minima and tops given here were then relaxed in r²SCAN+rVV10, with every atom free and the cell fixed, the tops by a climbing elastic band. The atom was also dropped into the widest channel in r²SCAN+rVV10 itself. The path is the lowest over all those hops, which may be joined through copies by symmetry. Hops that looked far lower than the highest weren't climbed. No path was tried on which the atom stays behind in place of one of the sheet's, so a lower route may exist.", "lab_check": "The barriers are unchecked, as we found no measured one for a metal's passage through a known opening. Against related measurements, mostly on supported sheets or bulk crystals, r²SCAN+rVV10 missed two of our marks. Taking a top under the free atom's energy plus 0.3 eV as passable, it gave 4 of 5 reported outcomes (3 of them inferred with DFT's help), but not the only one that was blocked, Au at bilayer silica. For K on graphene it gave a binding 46% (0.46 eV) stronger, and a height just over 7% lower, than those on graphite, against marks of 25% and 7%. It met our marks on 6 bond lengths in graphene's holes (1.2% off on average; 4 are EXAFS fits of N-doped carbon powders) and on adatoms' sites and magnetism (5 of 6 right, but not Co's site).", "known_errors": "The search can miss a lower path or minimum. A second one, with other random starts and twice the effort, moved 5 of 58 random cases' barriers by over 0.1 eV: one down by 0.4 eV (53%), and four up by 8 to 14%. Another learned potential led DFT to a barrier over 0.1 eV lower in 2 of 27 (by 4 to 5%), and to such a deeper minimum in 1 of 28 (by 7% of its binding). Cells about twice as large moved 10 barriers by 0.05 eV on average (1.5% of their mean, but 45% of the smallest), and their binding energies by up to 7%, though the cases that depend most on the k-mesh weren't among them. In 4 cases VASP, on the same structures, differed by up to 0.02 eV in the barrier (at most 8%) and up to 0.13 eV in the binding energy (29% of that one).", "definitions": "A minimum counts if the guest has pulled none of the sheet's atoms from its place and lies within 4.2 Å of the defect's axis, or else only where no other was found. A landing is the lowest such one that an atom dropped from that side relaxed into, which can lie within the sheet, or at which the proposed paths stopped at over 0.5 Å from the middle on that side, if the way from there has the same top. A barrier is the path's top over that landing, so it leaves out the energy to get away again afterwards. The binding energy is the free atom's and the empty sheet's, less that of the deepest minimum that counts, which needn't lie on the path. A height is over the sheet's middle plane, as that lies about the atom. The solid metal is hcp Co.", "empty_sheet": {"cell": "C66", "unstrained_lattice_constant_A": 2.455, "faces_are_alike": true, "widest_straight_channel_radius_to_the_nuclei_A": 2.92, "buckling_A": 0.0, "cell_moment_muB": {"r²SCAN+rVV10": 0.0, "HSE06+rVV10": 0.0, "rev-vdW-DF2": 0.0, "RPBE": 0.0}, "work_function_of_the_upper_face_eV": 4.36, "about": "This is the lowest form that was found from starts near the plain cut. One whose atoms have hopped to other sites could be lower.", "largest_move_as_the_opening_relaxed_A": 0.09}, "free_atom_moment_muB": {"r²SCAN+rVV10": 3.0, "HSE06+rVV10": 3.0, "rev-vdW-DF2": 3.0, "RPBE": 3.0}, "outcome": "From above the atom relaxes as far as it does from below, so no barrier was found on the way in. What holds it back is the depth of its minimum. In r²SCAN+rVV10 the opening holds the atom 5.2 eV more tightly than the perfect sheet does, so getting away costs more than passing.", "energies": {"barrier_from_above_eV": {"r²SCAN+rVV10": 0.0}, "binding_energy_eV": {"r²SCAN+rVV10": 6.01, "HSE06+rVV10": 5.54, "rev-vdW-DF2": 6.72, "RPBE": 6.08}, "deepest_minimum_over_the_solid_metal_eV": {"r²SCAN+rVV10": -1.11}, "deepest_minimum_over_an_adatom_on_the_perfect_sheet_eV": {"r²SCAN+rVV10": -5.18, "HSE06+rVV10": -5.27, "rev-vdW-DF2": -5.94, "RPBE": -5.94}}, "agreement": {"binding_energy": "The 4 functionals span 1.18 eV (20% of r²SCAN+rVV10's value), and agree on the sign."}, "landing_from_above": {"height_A": -0.0, "nearest_neighbours_A": {"C": [1.81]}, "guest_hirshfeld_moment_muB": 1.86, "guest_bader_charge_e": 0.84, "largest_move_of_a_sheet_atom_A": 0.21, "cell_moment_muB": {"r²SCAN+rVV10": 3.0, "HSE06+rVV10": 3.0, "rev-vdW-DF2": 2.85, "RPBE": 2.92}, "work_function_of_the_upper_face_eV": 4.77}, "structures": {"about": "Cartesian positions in Å, from r²SCAN+rVV10, of the guest and of 24 of the sheet's atoms about its way.", "cell": [[14.728, 0.0, 0.0], [-7.364, 12.755, 0.0], [0.0, 0.0, 14.0]], "empty": ["C -1.22 3.55 0.00", "C 0.00 2.92 0.00", "C 2.46 -2.83 0.00", "C 3.69 -3.55 0.00", "C 2.53 -1.46 0.00", "C 2.53 1.46 0.00", "C 3.68 0.71 0.00", "C 1.22 3.55 0.00", "C 2.46 2.83 0.00", "C 3.68 -0.71 0.00", "C 4.92 -1.42 0.00", "C -3.69 -3.55 0.00", "C -4.92 -1.42 0.00", "C -3.68 0.71 0.00", "C -1.23 -4.97 0.00", "C -2.46 -2.83 0.00", "C -1.22 -3.55 0.00", "C -3.68 -0.71 0.00", "C -2.53 -1.46 0.00", "C -2.53 1.46 0.00", "C -2.46 2.83 0.00", "C 1.23 -4.97 0.00", "C 0.00 -2.92 0.00", "C 1.22 -3.55 0.00"], "landing_from_above": ["Co 0.01 -1.07 0.00", "C -1.22 3.56 0.00", "C 0.00 2.94 0.01", "C 2.43 -2.83 0.00", "C 3.67 -3.54 0.00", "C 2.32 -1.42 0.00", "C 2.51 1.48 0.00", "C 3.64 0.70 0.00", "C 1.22 3.56 0.00", "C 2.45 2.84 0.00", "C 3.58 -0.74 0.00", "C 4.85 -1.42 0.00", "C -3.67 -3.54 0.00", "C -4.86 -1.42 0.00", "C -3.64 0.70 0.00", "C -1.22 -4.98 0.00", "C -2.43 -2.83 0.00", "C -1.22 -3.57 0.00", "C -3.58 -0.74 0.00", "C -2.32 -1.42 0.00", "C -2.51 1.47 0.00", "C -2.45 2.84 0.00", "C 1.22 -4.98 0.00", "C 0.00 -2.88 0.00", "C 1.22 -3.58 0.00"]}, "run_times": ["relaxation with r²SCAN+rVV10 in our DFT code (2 atoms): 4 s on 8 vCPUs (AMD EPYC).", "starting structures, relaxed by the learned potential PET-MAD-S 1.6 (66 atoms): 50 s on 4 vCPUs (AMD EPYC).", "r²SCAN+rVV10 relaxations in our DFT code, with searches for lower electronic states, 22 runs (66 to 67 atoms): 136 to 763 s each on 16 vCPUs (AMD EPYC).", "a search for resting places and paths, by the learned potential PET-MAD-S 1.6 (67 atoms): 104 s on 8 vCPUs (AMD EPYC).", "single points in our DFT code, with searches for lower electronic states, by r²SCAN+rVV10, rev-vdW-DF2, RPBE, 3 runs (1 to 67 atoms): 174 to 1,009 s each on 16 vCPUs (AMD EPYC).", "HSE06+rVV10 single point in our DFT code, started from r²SCAN+rVV10's, with searches for lower electronic states, 3 runs (1 to 67 atoms): 25 to 83 s each on one H200.", "r²SCAN+rVV10 relaxation of the solid metal in our DFT code (2 atoms): 12 s on 8 vCPUs (AMD EPYC)."]}